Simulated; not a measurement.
{"formula": "LaRhSn2", "space_group": "Cmcm", "property": "surface energy and work function", "of": {"face": "(1 5 0)", "termination": "2 Rh, with Sn at 0.29 Å beneath it as cut"}, "method": {"name": "r²SCAN on a slab", "program": "dft", "known_error": "In our r²SCAN tests, work functions were 0.2 eV too low on average and up to 0.7 (37 faces of 16 crystals), and five elements' mean surface energies within 21% of measurement; compounds' are untested."}, "notes": ["The surface stress is rough: in our test on one face of a metal, it went from 0.8 to 1.9 N/m with the mesh and the thickness.", "The cut breaks 14.2 La–Sn (3.24 to 3.71 Å), 8.5 La–Rh (3.44 to 3.55 Å), 5.7 Rh–Sn (2.65 to 2.80 Å) and 4.3 Sn–Sn (2.84 to 3.35 Å) bonds per nm², for the two new faces together.", "The slab is bare and stoichiometric. A learned potential (PET-OMat) chose its cut and starting positions, from which r²SCAN relaxed it. A reconstruction may have been missed, and no other thickness was tried.", "The values leave out spin–orbit coupling."], "structure": {"cell": {"a": 4.666, "b": 17.208, "c": 9.7}, "sites": [["La", "4a", 0, 0, 0], ["La", "4c", 0, 0.2046, 0.25], ["Rh", "8f", 0, 0.353, 0.5035], ["Sn", "4c", 0, 0.4086, 0.25], ["Sn", "4c", 0, 0.5736, 0.25], ["Sn", "8f", 0, 0.1977, 0.589]], "relaxed_in": "r²SCAN", "starting_structure": "a calculated one from the Materials Project", "slab": {"atoms": 64, "thickness_A": 11.1, "surface_cell": {"a": 9.7, "b": 14.5, "gamma": 90.0}}}, "values": {"surface_energy_J_per_m2": 0.85, "work_function_eV": 3.87, "tensile_surface_stress_averaged_over_directions_N_per_m": 0.9, "outer_atoms_move_out_from_slab_middle_A": {"Rh": -0.72}}, "ground_state": {"method": "r²SCAN", "program": "dft", "energy_above_hull_meV_per_atom": 0, "magnetic_order": "none"}, "notes_on_the_results": {"notes": ["Relaxing forms new La–Rh bonds of 2.63 Å in place of severed ones."]}, "run_times": {"this_property": ["The learned potential PET-OMat, first guess at the structure, which DFT may not use (16 atoms): 7 s on 4 vCPUs (AMD EPYC).", "The learned potential PET-OMat, screening and relaxations of candidate slabs, 3 runs (at most 112 atoms): from 49 s (1 face) to 5.9 min (14 faces) on 16 vCPUs (AMD EPYC), summing to 8.2 min.", "r²SCAN relaxation in a fixed cell, 4 runs (cell with vacuum): from 2.3 min (80 atoms, 12 k-points, 8 steps) to 7.8 min (64 atoms, 24 k-points, 6 steps) on 16 vCPUs, summing to 18 min.", "r²SCAN single point, 8 runs: from 34 s (16 atoms, 588 k-points) to 4.8 min (64 atoms, 48 k-points, cell with vacuum) on 16 vCPUs, summing to 21 min.", "Together these used 13 vCPU-hours.", "These runs were for 4 cuts of its faces together."]}}